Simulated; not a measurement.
{"material": "amorphous Si₇₇B₂₃ oxide", "family": "silicate glasses and oxynitrides", "design": {"base": "Si", "second": "B", "second_percent": 23, "third": null, "third_percent": 0, "fourth": null, "fourth_percent": 0, "nitrogen": 0}, "nominal_atomic_percent": {"B": 7.97, "O": 65.34, "Si": 26.69}, "method": "One cell of this glass, which learned potentials quenched from the melt and DFT then relaxed. One cell's values scatter about the glass's. Springs kept the hot anions from pairing. So fast a quench leaves more disorder than a real glass has, and the composition may really crystallise or unmix. VASP then calculated the cells in r²SCAN+rVV10 at one k-point, without spin. A cell counts as relaxed if no force is over 0.15 eV/Å. A learned potential proposes how the ions follow a strain or a field, and directions in which it slides are pinned. That can leave one cell's modulus a fifth too high. The moduli are Voigt's averages, an upper bound. Neighbours are counted within 1.32 times the cation's usual distance to its three nearest anions, and their means are over the cations. The mean bond length averages each kind of bond's median. The formation energy is from the elements' crystals and molecules, whose runs had their own cutoff and k-meshes, with no correction. The electrons' responses are plain r²SCAN's. The spectrum is of independent electrons on a finer mesh, with the empty bands raised by HSE06's shift. Tauc's line is fitted where α is 30,000 to 200,000 per cm, and no gap is given where it ends well below the cells' lowest transitions. The index is at 633 nm, from ε∞ in a finite field, with that spectrum's dispersion.", "check_against_measurements": {"summary": "Against measurements on dense films and bulk glasses of oxides and oxynitrides, this method's mean error, and its root-mean-square error in a change, were: density 1% low and 5% (45 cases); Young's modulus 18% low and 21% (29 cases); index 1% high and 3% (34 cases); dielectric constant κ 3% low and 37% (76 cases); Tauc gap 13% low and 23% (31 cases, and 1 with no value). Over amorphous materials of all sorts, they were 1% high and 2% for 50 bond lengths, and 1% high and 13% for 53 coordination numbers. No formation energy or thermal conductivity was compared.", "properties": {"density": {"bar": "met", "least_change_taken_as_resolved": "12%"}, "Young's modulus": {"bar": "missed, with an error in a change of 21% (23% among films), against a bar of 11% and 64% for predicting no change", "least_change_taken_as_resolved": "26%"}, "refractive index": {"bar": "missed, with an error in a change of 4.1% among films, against a bar of 3.5% and 19% for predicting no change", "least_change_taken_as_resolved": "7%"}, "dielectric constant κ": {"bar": "missed, with an error in a change of 37% (45% among films), against a bar of 15% and 90% for predicting no change", "least_change_taken_as_resolved": "57%"}, "Tauc gap": {"bar": "missed, with an error in a change of 23%, against a bar of 9% and 39% for predicting no change", "least_change_taken_as_resolved": "26%"}, "mean bond length": {"bar": "missed, with an error in a change of 2.7% among films, against a bar of 2% and 22% for predicting no change", "least_change_taken_as_resolved": "4%"}, "mean coordination number": {"bar": "missed, with an error in a change of 13% (15% among films), against a bar of 10% and 69% for predicting no change", "least_change_taken_as_resolved": "17%"}}}, "caution": "Some of these results are doubtful; see the notes after them.", "atoms_in_the_cell": {"B": 8, "O": 66, "Si": 27}, "density_g_per_cm3": 2.233, "youngs_modulus_gpa": 59.008, "mean_coordination": 3.743, "mean_bond_length_angstrom": 1.574, "formation_energy_ev_per_atom": -2.887, "static_dielectric_constant": 3.862, "refractive_index": 1.479, "tauc_gap_ev": 8.358, "bulk_modulus_gpa": 35.623, "shear_modulus_gpa": 24.106, "electronic_dielectric_constant": 2.165, "hse06_gap_between_levels_at_gamma_ev": 7.179, "failures": [], "structure_from_the_learned_potential": {"cubic_cell_side_angstrom": 11.213, "positions_angstrom": {"B": [[0.642, 0.166, 3.794], [2.314, 11.204, 10.938], [3.486, 2.823, 5.415], [9.976, 2.505, 10.901], [4.122, 5.95, 3.347], [0.832, 6.714, 6.52], [10.364, 0.435, 9.485], [4.523, 4.427, 10.232]], "O": [[0.614, 6.254, 5.249], [7.32, 1.447, 9.049], [4.35, 1.871, 4.966], [0.581, 10.354, 3.141], [1.488, 10.532, 7.12], [0.115, 0.93, 8.637], [9.985, 5.953, 3.391], [5.516, 10.674, 9.048], [8.32, 3.997, 2.815], [2.993, 10.51, 0.643], [0.065, 3.841, 4.15], [3.56, 9.266, 7.823], [3.489, 3.362, 6.675], [1.986, 10.664, 9.732], [10.907, 3.393, 10.455], [3.753, 5.683, 2.049], [6.002, 8.765, 7.349], [2.75, 1.438, 8.208], [10.042, 9.534, 6.886], [0.953, 5.783, 10.115], [9.842, 10.386, 9.37], [5.449, 9.695, 0.962], [8.241, 0.186, 6.969], [7.842, 8.959, 5.626], [5.432, 3.934, 11.133], [1.934, 1.279, 0.004], [8.58, 2.942, 7.252], [6.607, 0.561, 4.412], [2.887, 9.329, 5.227], [3.657, 9.363, 2.796], [2.548, 3.281, 4.539], [7.072, 4.332, 5.526], [8.609, 8.086, 8.483], [8.662, 1.444, 2.844], [4.179, 3.653, 9.154], [6.22, 6.728, 5.847], [7.571, 10.322, 2.425], [3.619, 7.032, 4.02], [8.424, 6.1, 1.215], [5.297, 1.332, 10.774], [1.638, 3.716, 8.689], [1.576, 7.815, 6.8], [4.974, 10.991, 6.438], [3.549, 7.901, 0.57], [7.746, 8.494, 0.544], [9.115, 10.87, 4.594], [0.763, 1.302, 4.456], [9.882, 1.208, 10.491], [2.134, 3.816, 0.117], [5.84, 6.722, 1.023], [9.054, 2.913, 0.609], [7.384, 6.24, 3.636], [3.918, 2.403, 1.466], [7.898, 5.509, 7.729], [9.603, 4.917, 5.816], [6.599, 2.377, 1.63], [5.026, 5.131, 3.994], [7.358, 10.967, 11.026], [7.228, 6.492, 10.072], [5.411, 8.863, 4.671], [9.728, 5.988, 9.499], [0.272, 6.036, 7.561], [11.158, 8.164, 9.042], [1.385, 2.532, 2.267], [4.033, 5.677, 10.501], [6.311, 1.939, 6.669]], "Si": [[1.201, 2.769, 3.845], [11.187, 6.535, 9.079], [2.353, 9.214, 6.737], [10.687, 5.247, 4.672], [3.906, 9.341, 1.219], [8.823, 10.186, 6.03], [8.167, 2.67, 1.928], [7.308, 6.949, 0.409], [7.043, 9.878, 0.968], [6.384, 8.323, 5.849], [4.271, 6.46, 0.704], [1.079, 4.16, 10.149], [9.925, 9.057, 8.451], [3.022, 3.049, 8.187], [7.661, 1.621, 7.481], [2.371, 2.479, 1.002], [5.005, 9.97, 7.7], [3.881, 8.626, 4.184], [8.296, 4.413, 6.601], [1.594, 0.308, 8.402], [5.573, 1.012, 5.581], [7.96, 0.18, 3.566], [6.399, 5.574, 4.74], [6.39, 0.476, 9.955], [8.555, 5.589, 2.732], [8.329, 6.527, 8.902], [5.326, 2.504, 0.667]]}}, "structure_relaxed_by_dft": {"cubic_cell_side_angstrom": 11.223, "positions_angstrom": {"B": [[0.649, 0.17, 3.856], [2.308, 11.207, 10.94], [3.494, 2.828, 5.419], [9.99, 2.517, 10.916], [4.127, 5.943, 3.35], [0.825, 6.735, 6.527], [10.37, 0.444, 9.49], [4.521, 4.427, 10.243]], "O": [[0.599, 6.277, 5.255], [7.33, 1.445, 9.052], [4.351, 1.865, 4.974], [0.606, 10.336, 3.255], [1.496, 10.555, 7.109], [0.109, 0.931, 8.633], [9.976, 5.972, 3.392], [5.526, 10.685, 9.053], [8.32, 4.001, 2.826], [2.98, 10.502, 0.634], [0.078, 3.873, 4.127], [3.561, 9.281, 7.827], [3.502, 3.367, 6.68], [1.979, 10.682, 9.727], [10.92, 3.408, 10.468], [3.764, 5.665, 2.049], [6.007, 8.767, 7.359], [2.749, 1.447, 8.211], [10.058, 9.545, 6.891], [0.959, 5.792, 10.126], [9.845, 10.404, 9.372], [5.448, 9.71, 0.929], [8.245, 0.183, 6.967], [7.857, 8.956, 5.642], [5.421, 3.933, 11.158], [1.934, 1.274, 0.006], [8.594, 2.937, 7.252], [6.616, 0.561, 4.415], [2.907, 9.33, 5.232], [3.694, 9.39, 2.799], [2.549, 3.284, 4.545], [7.083, 4.328, 5.533], [8.618, 8.098, 8.485], [8.671, 1.447, 2.853], [4.19, 3.652, 9.162], [6.231, 6.723, 5.862], [7.562, 10.341, 2.419], [3.634, 7.043, 4.002], [8.412, 6.094, 1.212], [5.306, 1.332, 10.783], [1.649, 3.727, 8.7], [1.567, 7.839, 6.808], [4.991, 10.991, 6.438], [3.545, 7.902, 0.59], [7.746, 8.498, 0.549], [9.121, 10.867, 4.589], [0.74, 1.331, 4.475], [9.889, 1.221, 10.494], [2.142, 3.811, 0.115], [5.838, 6.726, 1.016], [9.072, 2.918, 0.623], [7.367, 6.24, 3.634], [3.92, 2.385, 1.471], [7.93, 5.514, 7.732], [9.614, 4.915, 5.809], [6.61, 2.374, 1.628], [5.02, 5.122, 4.017], [7.37, 10.973, 11.027], [7.233, 6.502, 10.073], [5.428, 8.858, 4.678], [9.74, 6.012, 9.521], [0.268, 6.058, 7.574], [11.167, 8.182, 9.057], [1.391, 2.523, 2.272], [4.027, 5.678, 10.514], [6.314, 1.936, 6.676]], "Si": [[1.203, 2.785, 3.846], [11.202, 6.552, 9.097], [2.356, 9.228, 6.737], [10.693, 5.268, 4.665], [3.909, 9.352, 1.216], [8.835, 10.191, 6.033], [8.176, 2.675, 1.935], [7.306, 6.952, 0.403], [7.044, 9.888, 0.96], [6.397, 8.319, 5.86], [4.267, 6.458, 0.709], [1.083, 4.168, 10.161], [9.934, 9.073, 8.46], [3.032, 3.058, 8.191], [7.669, 1.62, 7.484], [2.374, 2.475, 1.001], [5.013, 9.977, 7.707], [3.898, 8.634, 4.182], [8.313, 4.412, 6.604], [1.592, 0.318, 8.397], [5.579, 1.008, 5.584], [7.966, 0.179, 3.565], [6.399, 5.568, 4.752], [6.4, 0.477, 9.961], [8.548, 5.595, 2.734], [8.343, 6.537, 8.907], [5.33, 2.498, 0.673]]}}, "notes_on_the_results": {"known_limit": "Over the 6 cells of amorphous Si₇₇B₂₃ oxide, 3 of the 48 B atoms have only two neighbours. The learned potential's fast quench often leaves such atoms, so boron's coordination here, and the properties that depend on it, needn't be a real glass's."}, "run_times": ["melt and quench on the learned potential PET-MAD-S 1.6 (with VASP's single points, to correct its pressure), 5 runs (101 atoms): 4,156 to 7,493 s each on 4 vCPUs (AMD EPYC, Intel Xeon).", "r²SCAN+rVV10 relaxation in VASP, 6 runs (98 to 101 atoms): 208 to 460 s each on 16 vCPUs (AMD EPYC, Intel Xeon).", "r²SCAN response to a field in VASP, 4 runs (101 atoms): 721 to 2,018 s each on 16 vCPUs (AMD EPYC, Intel Xeon).", "r²SCAN response to a field in VASP (again, by damped steps, as the Born charges had missed their sum rule), 3 runs (101 atoms): 1,716 to 2,259 s each on 16 vCPUs (AMD EPYC).", "r²SCAN+rVV10 force constants in VASP, 4 runs (101 atoms): 496 to 609 s each on 16 vCPUs (AMD EPYC).", "r²SCAN+rVV10 elastic constants in VASP, 6 runs (98 to 101 atoms): 674 to 1,132 s each on 16 vCPUs (AMD EPYC, Intel Xeon).", "HSE06 levels in VASP, 4 runs (101 atoms): 117 to 190 s each on 16 vCPUs (AMD EPYC, Intel Xeon).", "r²SCAN optical spectrum in VASP, 4 runs (101 atoms): 394 to 609 s each on 16 vCPUs (AMD EPYC).", "melt and quench on the learned potential PET-MAD-S 1.6 (98 atoms): 6,412 s on 4 vCPUs (AMD EPYC)."]}